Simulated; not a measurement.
{"formula": "Ba3Tb2P4S16", "space_group": "Pbcn", "property": "the band gap in LAK, TASK, mTASK or HLE17, semilocal stand-ins for a hybrid", "method": {"name": "a meta-GGA made for gaps, starting from the crystal as relaxed in r²SCAN", "program": "VASP 6.6.1", "settings": {"functional": "mTASK"}, "run_in": "mTASK", "in_general": "Each meta-GGA is self-consistent on the ground state's structure and magnetic order, without spin–orbit coupling. Against measured gaps, our mean signed errors for s–p semiconductors and for insulators over 4.5 eV were: TASK +0.1 and −0.5 eV, mTASK +0.4 and +0.5, LAK −0.2 and −2.4, HLE17 −0.3 and −1.7, and r²SCAN −0.6 and −2.5. All were low for oxides with empty d shells, and TASK averaged −0.7 in oxides and fluorides. VASP gives the levels, and our own scripts find the band edges. Any check in GPAW calls Libxc through a wrapper of our own for LAK and HLE17, and makes some of its PAW files afresh.", "caveats": ["Our PAW files hold the 4f electrons of Tb in the core, as those of a trivalent ion, so its 4f moments and levels are left out unless a method treats that shell by name."]}, "values": {"band_gap_in_mTASK_in_eV": 3.76, "excess_of_the_least_direct_gap_over_the_band_gap_in_mTASK_in_eV": 0}, "structure": {"cell": {"a": 19.291, "b": 10.359, "c": 12.725}, "sites": [["Ba", "4c", 0, 0.1171, 0.25], ["Ba", "8d", 0.2272, 0.2107, 0.6082], ["Tb", "8d", 0.0735, 0.372, 0.8875], ["P", "8d", 0.1028, 0.4956, 0.1399], ["P", "8d", 0.131, 0.0625, 0.9515], ["S", "8d", 0.017, 0.388, 0.0996], ["S", "8d", 0.0322, 0.1192, 0.9147], ["S", "8d", 0.0688, 0.3204, 0.6691], ["S", "8d", 0.1467, 0.0695, 0.1119], ["S", "8d", 0.1498, 0.1151, 0.3943], ["S", "8d", 0.152, 0.4342, 0.2691], ["S", "8d", 0.1677, 0.4945, 0.5147], ["S", "8d", 0.1918, 0.2076, 0.8865]], "relaxed_in": "r²SCAN", "starting_structure": "a measured one from the Crystallography Open Database"}, "notes_on_the_results": {"notes": ["Band gap in mTASK, by VASP, on the structure that r²SCAN gave: 3.76 eV, direct, at a point near k = (0, 0, 0.17). Here k is in the reciprocal axes of the conventional cell.", "Band gap in r²SCAN itself, by our DFT code in the ground state: 2.73 eV, indirect, from Γ to a point near k = (0.06, 0.19, 0.21)."]}, "run_times": {"this_calculation": ["VASP, mTASK ground state and band-edge search (100 atoms, 4 k-points): 5.2 h on 60 vCPUs (AMD EPYC)."]}}